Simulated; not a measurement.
{"property": "migration barrier, by several methods", "host": "ZnO", "host_structure": "wurtzite", "defect": "interstitial As", "charge": 3, "unpaired_electrons": 0, "definition": "The highest point of the lowest path that was found on which the guest can travel without end in at least one direction, counted from the defect's lowest form (a form is a relaxed local minimum), at a fixed charge and spin. As for diffusion in equilibrium, the path needn't pass through that form, though a guest that starts there has to get out of it first. The guest may take a host atom's site while that atom stays beside it (within 3.3 Å for the lowest form, unless the path has a lower one, and about 4.7 Å on the way, or 0.3 Å more in the larger cell). It leaves out the energy to form the defect, and any trapping at others. That path is r²SCAN's, for travel within the (0 0 1) plane. A rough first look in r²SCAN tried the charges +5, +3, +1 and −1. This one was taken as the lowest of those over part of the gap. It needn't be the stable one at a given Fermi level.", "in_every_method": "The structures are r²SCAN's, in fixed supercells on the host's r²SCAN lattice, and the other methods' values are at those. A method shares the doubts of those that it builds on. There is no zero-point, thermal or spin–orbit term, and the two functionals have no added dispersion term. The values are for supercells with no spin polarisation, and a state with opposite moments on two parts of the defect can be lower. A charged cell has a uniform background, and no correction, which would nearly cancel in a barrier.", "check_against_measurements": "The only measured barriers of interstitials in oxides were of H, Li and He in TiO₂, SnO₂ and In₂O₃. The methods agreed far better with each other than with those. The search can miss a lower form or path, which no later method would mend, and a measured barrier can include trapping or be along a harder direction.", "methods": [{"method": "r²SCAN", "program": "dft", "how": "Plane-wave PAW DFT, on the host's r²SCAN lattice, with the supercell fixed and all atoms free. Forms were relaxed from many starts and joined by climbing-image elastic bands, in r²SCAN at 420 eV, in 96 sites with one mean-value k-point. The search then went on from its low forms and hops in 300 sites with one mean-value k-point. In all it took 186 relaxations and 167 bands in r²SCAN. r²SCAN's barrier is from single points on the deciding structures, at 520 eV with 2×2×2 k-points. Those runs were made earlier, and aren't among the times below.", "known_error": "It missed 5 measured barriers in oxides by 0.42 eV on average (at worst 1.16 too low).", "doubts": ["Some of these results are doubtful; see the notes after them."], "barrier_eV": 0.9, "notes_on_the_results": {"doubts": ["In r²SCAN a form with the displaced host atom further from the guest, or the host further rearranged, lies up to 0.4 eV below the lowest compact form. It isn't the zero here, so the barrier may be too low by that much, or the defect may break up before it travels."]}}, {"method": "HSE06", "program": "dft", "how": "r²SCAN's value, plus the change from r²SCAN to HSE06 in self-consistent single points, in 96 sites at 520 eV with one mean-value k-point.", "known_error": "It missed 5 measured barriers in oxides by 0.44 eV on average (at worst 1.17 too low).", "barrier_eV": 1.05}, {"method": "RPA+ on r²SCAN's orbitals", "program": "dft", "how": "r²SCAN's value, plus the change from r²SCAN to exact exchange with random-phase correlation and a local short-range correction, evaluated once on r²SCAN's orbitals. That is for the whole cell of 96 sites at 500 eV, without the cores' correlation, at the one k-point (½, ½, 0).", "known_error": "It missed 5 measured barriers in oxides by 0.47 eV on average (at worst 1.16 too low). Another k-point moved its change by up to 0.24 eV in a test with a small gap, and by 0.03 or less in four others.", "barrier_eV": 0.97, "each_run_with_its_scf": ["34.7 minutes on 32 vCPUs, with 27 GiB", "32.1 minutes on 32 vCPUs, with 27 GiB"]}, {"method": "RPA+ on HSE06's orbitals", "program": "dft", "how": "HSE06's value, plus the change from HSE06 to exact exchange with random-phase correlation and a local short-range correction, evaluated once on HSE06's orbitals. That is for the whole cell of 96 sites at 500 eV, without the cores' correlation, at the one k-point (½, ½, 0).", "known_error": "It missed 5 measured barriers in oxides by 0.47 eV on average (at worst 1.16 too low). Other k-points moved its change by up to 0.05 eV in five hops in Si and Ge.", "barrier_eV": 1.01, "each_run_with_its_scf": ["39.2 minutes on 32 vCPUs, with 35 GiB", "44.4 minutes on 32 vCPUs, with 36 GiB"]}, {"method": "CCSD(T) embedded in RPA+", "program": "dft", "how": "The value in RPA+ on HSE06's orbitals, plus the change when coupled cluster with singles, doubles and perturbative triples replaces it for a region around the defect, in the same cell and at the same k-point. It keeps about 8 to 11 virtual natural orbitals for each occupied one, with an MP2 correction for more. The rest of the crystal stays in RPA+.", "known_error": "It missed 5 measured barriers in oxides by 0.46 eV on average (at worst 1.13 too low). A larger region or more virtual orbitals moved it by up to 0.03 eV in five simple closed-shell hops.", "why_null": "It wasn't run, since a region of whole shells, with all the nearest neighbours of the atoms that change, would have over about 48 occupied orbitals, the limit that was set for these machines' memory.", "barrier_eV": null}], "structures": {"about": "r²SCAN's places in the smaller cell, in Å, of the atoms near the change, at the minimum and then at the saddle, where like atoms are paired by nearness. The saddle needn't lie beside the minimum, so the arrows needn't show a single hop, and an atom's periodic image may be nearer to the guest than the place that is shown.", "unit_cell_ang": [[3.235, 0.0, 0.0], [-1.618, 2.802, 0.0], [0.0, 0.0, 5.211]], "supercell_ang": [[0.0, 0.0, 10.422], [0.0, 11.207, 0.0], [-9.705, -5.603, 0.0]], "atoms": ["As 0.00 0.00 0.00 → -1.03 0.45 -1.07", "Zn 0.00 -1.92 -2.02 → 0.31 -1.98 -1.19", "Zn -1.65 0.96 -2.03 → -3.28 0.72 -3.09", "Zn -3.35 1.94 -4.03 → -3.23 2.17 -5.04", "O 0.01 -1.57 0.92 → 0.05 -1.90 0.72", "O -1.35 0.78 0.93 → -1.59 0.94 0.67", "O 0.01 1.94 -2.09 → -0.18 1.80 -1.94", "O 1.36 0.79 0.91 → 1.63 0.95 0.61", "O -3.21 3.77 -4.63 → -3.22 4.01 -4.79", "O -1.67 -0.97 -2.10 → -2.04 -0.59 -2.23", "O -3.28 1.90 -2.03 → -3.10 1.75 -1.52", "O 0.01 -3.80 -2.03 → 0.03 -3.69 -1.97", "O 1.68 -0.97 -2.09 → 1.71 -0.92 -2.00", "O -4.86 0.91 -4.63 → -4.70 0.93 -4.52", "O -1.65 0.96 -4.44 → -1.73 0.95 -4.62", "O -3.20 1.85 -7.21 → -3.22 1.93 -7.10", "O 0.01 -1.91 -4.44 → 0.07 -1.87 -4.60", "O -4.85 -0.93 -1.97 → -4.88 -0.84 -2.03", "Zn -3.19 3.75 -6.60 → -3.23 4.02 -6.84", "Zn -4.84 0.92 -1.36 → -4.93 0.96 -1.10", "Zn -4.89 -0.92 -3.93 → -4.95 -1.06 -4.03", "Zn -1.65 0.96 -6.45 → -1.54 0.89 -6.70", "Zn -1.71 -0.99 -4.14 → -1.56 -1.04 -4.20", "Zn -4.84 0.90 -6.60 → -4.91 0.88 -6.72", "Zn -1.90 -1.10 1.67 → -1.60 -1.06 1.34", "Zn 0.01 2.21 1.66 → 0.11 1.95 1.32", "Zn 1.92 -1.10 1.66 → 1.67 -0.90 1.30", "Zn 1.67 0.96 -2.01 → 1.76 0.91 -1.34", "Zn 0.01 -3.88 -4.03 → 0.06 -3.73 -3.95", "Zn 0.01 1.98 -4.13 → -0.07 1.86 -4.01", "Zn 1.72 -0.99 -4.13 → 1.68 -0.94 -3.98", "O -3.33 -1.93 -4.55 → -3.26 -1.87 -4.61", "Zn 3.27 -1.88 -1.36 → 3.33 -1.88 -1.37", "Zn 1.64 -4.66 -1.36 → 1.64 -4.70 -1.37", "Zn 0.01 -3.72 1.25 → 0.02 -3.80 1.29", "Zn -4.80 4.68 -3.93 → -4.85 4.73 -3.96", "Zn -6.45 1.82 -3.93 → -6.41 1.86 -3.93", "Zn -3.25 -1.88 -1.36 → -3.36 -1.89 -1.35", "Zn -3.22 3.75 -1.36 → -3.18 3.70 -1.34", "Zn -1.64 4.70 -3.93 → -1.60 4.74 -3.96", "Zn -1.62 -4.66 -1.36 → -1.61 -4.63 -1.38"]}, "run_times": ["r²SCAN single point, in the DFT code, 2 runs (97 atoms): 11 to 12 s each on 16 vCPUs (AMD EPYC).", "HSE06 single point, in the DFT code, 2 runs (97 atoms): 56 to 67 s each on 16 vCPUs (AMD EPYC).", "RPA+ single point on r²SCAN's orbitals, in the DFT code, 2 runs (97 atoms): 1,928 to 2,086 s each on 32 vCPUs (AMD EPYC).", "RPA+ single point on HSE06's orbitals, in the DFT code, 2 runs (97 atoms): 2,353 to 2,666 s each on 32 vCPUs (AMD EPYC)."]}